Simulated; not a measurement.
{"fragment": "Al(CH3CH(CH2)CH3)2I", "formula": "AlC8H18I", "abbreviations": {"CH3CH(CH2)CH3": "isobutyl, C4H9"}, "face": "Al₃Ta(110)", "about": "Part of a network of reactions for the thermal atomic layer deposition of Al3Ta on itself. The slab was cut from the crystal at rev-vdW-DF2's lattice (a = 3.846, c = 8.550 Å), and is 8.1 Å thick, with its lowest 57% of atoms held and Al outermost. In rev-vdW-DF2 it had the lowest surface energy of 23 endings of 9 low-index faces that aren't polar, each in its smallest cell, at chemical potentials midway between those of the film's equilibria with its two neighbouring solids. In rev-vdW-DF2's tests of this slab with Cl, CO and an adatom, a finer k-mesh than the energies' moved an energy of adsorption by up to 0.01 eV (0.7%), a wider cell (where the site was the same) by 0.01 eV (0.6%), and more held layers by 0.04 eV (2.3%), where the percentages are of those energies' mean size.", "method": "Plane-wave PAW DFT. rev-vdW-DF2 made the structures and vibrations, from starts that learned potentials proposed, and r²SCAN+rVV10, optB88-vdW and RPBE are single points on those structures. optB88-vdW is close kin to rev-vdW-DF2, so their agreement shows little, and RPBE has no dispersion, so it binds large fragments too weakly. A star marks what is adsorbed. Each fragment is alone in its cell on a clean face, where a film that grows is crowded and rough. Energies are electronic, with no zero-point energy unless they say so. The slab is Al88Ta24, with its lowest 64 atoms held, in a cell of 1.86 nm² by 27.5 Å, with a dipole correction. Its k-mesh is 2×2 shifted for structures and 3×3 shifted for energies, which are extrapolated from a Gaussian smearing of 0.2 eV. Each energy had a search for lower electronic states. rev-vdW-DF2's also tested for a magnet, and the other methods have spin only where it found one. Free molecules and solids were relaxed in rev-vdW-DF2 too, in cells and meshes of their own, and each method has one cutoff for them and the slab. Atoms count as bonded within 1.22 times the sum of their covalent radii plus 0.1 Å, and hollows of different stacking aren't told apart. Wavenumbers are with the slab held still, so by the reduced mass the stretch of a bond to one of its atoms is too low, by up to about half where that atom is much the lighter.", "search": "The learned potential PET-MAD relaxed 112 starts, which were made by docking it at random sites. It then tried 96 changes to the lowest. Another learned potential relaxed 144 more starts. DFT relaxed 4 of the proposed structures.", "known_errors": ["Against 9 binding energies of H, O and small molecules on Ru, Rh and Ir, derived from measurements, the mean absolute error was 0.33 eV (29% of the mean size) in rev-vdW-DF2, 0.49 (43%) in r²SCAN+rVV10, 0.33 (29%) in optB88-vdW and 0.29 (25%) in RPBE. In rev-vdW-DF2, all of them were too strong. RPBE's error is mostly that of NH₃ and two alkanes, which it binds too weakly or not at all. In rev-vdW-DF2, 7 differences between them of over 0.2 eV (0.61 on average) were 25% off, and 100% had the right sign. So rev-vdW-DF2 missed our pass mark (0.2 eV and 25%, with differences under 50% off and 85% right in sign). Trends between faces are barely tested. No measured case had a halogen, a precursor or a large ligand, or was on Mo or a compound.", "In all 26 whole reactions that were checked against tabulated enthalpies (of metal halides, carbonyls and RuO₄), all four methods put the way from the gaseous precursor to the film too far uphill, by a mean 1.6 to 1.9 eV a molecule (47% to 57% of the mean size). Their spread doesn't show this error, and how it's shared among the steps is unknown.", "A random 75 early fragments were searched again, about three times as hard and from another seed. In rev-vdW-DF2 that found a state over 0.1 eV lower (3% of a mean formation energy) in 6 of them, by at most 0.8 eV. The larger ones among them had had about 50 to 65 starts on PET-MAD, where later ones have 112."], "first_starts_that_became_something_else_on_PET-MAD": {"Al(CH3CH(CH2)CH3)2* + I*": 10, "Al(CH3CH(CH2)CH3)I* + CH3CH(CH2)CH3*": 9}, "adsorption_energy_eV": {"reaction": "Al(CH3CH(CH2)CH3)2I(g) → Al(CH3CH(CH2)CH3)2I*", "rev-vdW-DF2": -1.7, "r²SCAN+rVV10": -1.84, "optB88-vdW": -1.72, "RPBE": -0.23, "range": "1.61 eV, 117% of their mean size (0.14 eV without RPBE)", "signs": "agree"}, "formation_energy_eV": {"reaction": "Al(solid) + 8 CH4(g) + HI(g) → Al(CH3CH(CH2)CH3)2I* + 7.5 H2(g)", "rev-vdW-DF2": 2.4, "r²SCAN+rVV10": 2.86, "optB88-vdW": 2.16, "RPBE": 5.11, "range": "2.95 eV, 94% of their mean size (0.70 eV without RPBE)", "signs": "agree"}, "desorption": {"about": "Whole, by detailed balance with an ideal gas, assuming that every collision sticks with no barrier, on 15 sites a nm². It may react sooner. The adsorbate's atoms vibrate harmonically on a rigid slab, with imaginary modes and those under 50 cm⁻¹ raised to that, which understates the entropy of what is loosely bound.", "°C": [200, 300, 400], "rev-vdW-DF2_zero_point_change_on_adsorbing_eV": 0.0, "free_energy_of_adsorption_at_10_Pa_eV": {"rev-vdW-DF2": [-0.19, 0.11, 0.42], "r²SCAN+rVV10": [-0.33, -0.03, 0.28], "optB88-vdW": [-0.21, 0.09, 0.39]}, "log10_rate_constant_per_s": {"rev-vdW-DF2": [1.6, 4.6, 6.7], "r²SCAN+rVV10": [0.2, 3.4, 5.7], "optB88-vdW": [1.4, 4.5, 6.6], "range": [1.4, 1.2, 1.0]}, "unbound_at_this_structure_or_too_weakly_bound_for_a_rate_in": ["RPBE"]}, "in_rev-vdW-DF2": {"bonded": "Al to 3 Al and 1 Ta; C to 1 Al; I to 1 Al", "bonds_to_the_slab_Å": {"Al1–Al(s)": [2.68, 2.95, 3.13], "Al1–Ta(s)": [2.83], "C2–Al(s)": [2.3], "I28–Al(s)": [2.78]}, "own_bonds_Å": {"Al1–C2": 2.19, "C2–C5": 1.55, "C5–C7": 1.53, "C5–C11": 1.53, "Al1–C15": 2.01, "C15–C18": 1.54, "C18–C20": 1.53, "C18–C24": 1.53, "Al1–I28": 2.88}, "bader_charge_e": -0.77, "bader_charges_e": {"Al1": 1.52, "C2": -0.83, "C5": 0.09, "C7": 0.02, "C11": 0.01, "C15": -0.66, "C18": 0.09, "C20": 0.03, "C24": 0.02, "I28": -0.71}, "work_function_eV": {"clean": 4.01, "with_it": 3.97}, "d_band_centre_of_the_bonded_atoms_when_clean_eV": 0.47, "largest_move_of_a_slab_atom_Å": 0.14, "wavenumbers_cm-1": "22 31 35 40 55 74 82 89 101 114 121 131 159 180 202 235 244 255 264 290 307 344 373 380 391 420 498 559 604 628 800 813 896 904 919 932 938 941 993 1006 1046 1056 1136 1146 1154 1172 1181 1205 1293 1300 1302 1309 1339 1345 1355 1363 1365 1382 1426 1430 1434 1436 1446 1448 1451 1452 2786 2861 2884 2897 2903 2904 2915 2917 2923 2927 2963 2968 2986 2986 2991 2994 2999 3001", "structure_Å": "Al1 0.00 0.00 1.60; C2 0.45 1.99 2.40; H3 1.39 1.53 2.76; H4 0.85 2.95 1.99; C5 -0.40 2.40 3.63; H6 -0.77 1.49 4.12; C7 0.48 3.14 4.65; H8 -0.09 3.41 5.55; H9 1.34 2.53 4.96; H10 0.88 4.07 4.21; C11 -1.60 3.26 3.25; H12 -2.20 3.52 4.13; H13 -1.27 4.20 2.79; H14 -2.27 2.73 2.54; C15 0.96 -1.30 2.78; H16 0.19 -2.07 2.99; H17 1.73 -1.82 2.17; C18 1.61 -0.87 4.12; H19 1.01 -0.06 4.57; C20 1.63 -2.03 5.12; H21 2.20 -2.88 4.71; H22 2.10 -1.73 6.07; H23 0.61 -2.38 5.34; C24 3.03 -0.35 3.89; H25 3.68 -1.16 3.51; H26 3.48 0.02 4.83; H27 3.08 0.47 3.16; I28 -2.58 -0.48 2.78; Ta(s) -0.07 -0.32 -1.22; Al(s) 0.15 2.24 0.14; Al(s) -2.49 -1.16 0.09; Al(s) 2.37 0.50 -0.09"}, "doubts": ["Some of these results are doubtful; see the notes after them."], "notes_on_the_results": {"doubts": ["In DFT 3 of its 4 starts didn't stay whole, and the lowest of those became Al(CH3CH(CH2)CH3)I* + CH3CH(CH2)CH3*, so this minimum may be a high and short-lived one, whose energy is no guide to how strongly the face binds it."]}, "run_times": ["a search for a fragment's poses with the learned potential PET-MAD (140 atoms): 1,345 s on 16 vCPUs (AMD EPYC).", "relaxations with a learned potential, and not DFT (140 atoms): 35 s on one shared H100.", "rev-vdW-DF2 relaxation of a slab, 5 runs (112 to 140 atoms): 74 to 2,201 s each on 16 vCPUs (AMD EPYC, Intel Xeon).", "rev-vdW-DF2 single point on a slab, with a search for lower electronic states, 3 runs (112 to 140 atoms): 42 to 623 s each on 16 vCPUs (AMD EPYC, Intel Xeon).", "r²SCAN+rVV10 single point on a slab, with a search for lower electronic states, 2 runs (112 to 140 atoms): 257 to 580 s each on 16 vCPUs (AMD EPYC, Intel Xeon).", "optB88-vdW single point on a slab, with a search for lower electronic states, 2 runs (112 to 140 atoms): 103 to 137 s each on 16 vCPUs (AMD EPYC, Intel Xeon).", "RPBE single point on a slab, with a search for lower electronic states, 2 runs (112 to 140 atoms): 89 to 151 s each on 16 vCPUs (Intel Xeon).", "rev-vdW-DF2 force constants of an adsorbate by finite differences in the DFT code, 5 runs (140 atoms): 1,043 to 2,226 s each on 16 vCPUs (AMD EPYC, Intel Xeon)."]}